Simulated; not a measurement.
{"formula": "BiMn2O5", "space_group": "Pbam", "property": "the electronic and static permittivities, Born charges and optical vibrations at Γ", "method": {"name": "the dielectric response, starting from the crystal as relaxed in PBE", "program": "our DFT code", "run_in": "PBE", "as_run": ["Our DFT code calculated the response to a field and the vibrations at Γ by perturbation theory in PBE, for the relaxed crystal, in its magnetic order and averaged over that order's domains."], "by_quantity": ["birefringence: PBE, of the electrons alone, at long wavelengths; in size", "refractive index: PBE, of the electrons alone, at long wavelengths"], "in_general": "Perturbation theory gives the electronic permittivity and, except in most magnets, the Born charges. Where it can't take the ground state's functional, another stands in. Harmonic vibrations give the ions' part. Against measurements, r²SCAN's electronic permittivity was typically 5% off (HSE06's 2%), at worst 31% high or 66% low, and the top frequency 3%. Across 120 crystals, r²SCAN's static permittivity was typically 4% off below 20, and 21% above. Our DFT code gives the electrons' response and force constants. A repeat uses VASP. Our own scripts take slopes where runs give only forces or Berry phases, impose symmetry and sum rules, find the modes, and apply Gonze and Lee's formulas."}, "notes": ["Our DFT code calculated the response to a field and the vibrations at Γ by perturbation theory in PBE, for the relaxed crystal, in its magnetic order and averaged over that order's domains."], "caution": "Some of these results are doubtful; see the notes after them.", "structure": {"cell": {"a": 7.594, "b": 8.615, "c": 5.766}, "sites": [["Bi", "4g", 0.1563, 0.3319, 0], ["Mn", "4e", 0, 0, 0.261], ["Mn", "4h", 0.0976, 0.6472, 0.5], ["O", "4f", 0, 0.5, 0.2859], ["O", "4g", 0.1539, 0.0538, 0], ["O", "4h", 0.1474, 0.0709, 0.5], ["O", "8i", 0.1086, 0.7977, 0.255]], "relaxed_in": "PBE", "starting_structure": "a measured one from the Crystallography Open Database"}, "values": {"electronic_permittivity": 9.83, "static_permittivity": 31.4, "refractive_index": 3.135, "birefringence": 0.171, "lowest_optical_vibration_at_Γ_in_cm⁻¹": 66, "highest_vibration_at_Γ_without_the_longitudinal_shift_in_cm⁻¹": 623, "highest_vibration_at_Γ_with_the_longitudinal_shift_in_cm⁻¹": 630}, "notes_on_the_results": {"notes": ["Electronic permittivity ε∞, with the ions held: 9.22 along a, 10.29 along b and 9.97 along c, with a mean of 9.83. Well below the gap and above the vibrations, the mean gives a refractive index of 3.135, and the birefringence is 0.171. In PBE, whose gaps are usually too narrow, the least direct gap is only 0.91 eV, and spin–orbit coupling is left out, so the index and the figures that follow from it may be far off.", "Born charges in e, as means over directions, with their range over an element's sites: Bi +5.09, Mn +3.36 to +4.50, O −2.83 to −2.10.", "Static permittivity, with the ions free and the cell held: 30.9 along a, 36.1 along b and 27.0 along c, with a mean of 31.4. Of the 21.5 that the ions add to the mean, 3.49 comes from the vibration at 98 cm⁻¹ (kinetic energy 48% Bi, 32% Mn and 21% O), 3.07 from that at 75 cm⁻¹ (74% Bi and 17% Mn) and 2.55 from that at 379 cm⁻¹ (71% O and 29% Mn). The lowest vibration that adds 0.1 or more is at 66 cm⁻¹ (71% Bi, 15% Mn and 14% O), and adds 1.33. The polar vibrations' mean frequency, weighted by what each adds and taken over inverse squares, is 118 cm⁻¹.", "Optical vibrations at Γ, without the longitudinal shift, run from 66 to 623 cm⁻¹, and number 93. The lowest one's kinetic energy is 71% Bi, 15% Mn and 14% O, and the highest one's 83% O and 17% Mn. With the field that a long polar wave brings, the highest frequency in any direction is 630 cm⁻¹, and that vibration's kinetic energy is 74% O and 25% Mn."], "on_the_method": {"caveats": ["In PBE, whose gaps are usually too narrow, the least direct gap is only 0.91 eV, and spin–orbit coupling is left out, so the index and the figures that follow from it may be far off."]}}, "run_times": {"this_calculation": ["Our DFT code, PBE DFPT Γ-point phonons, permittivity and Born charges with their ground state (64 atoms, 36 k-points, 4×4×4 k-mesh for the field's response in a reduced basis, spin-polarised): 5.3 h on 32 vCPUs (AMD EPYC)."]}}